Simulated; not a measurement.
{"material": "amorphous Nb₀.₈Ti₀.₂O₁.₄₆N₀.₆₃ on 4H-SiC", "family": "amorphous insulators on GaN and silicon carbide", "design": {"channel": "4H-SiC", "host": "Nb", "guest": "Ti", "share": 0.2, "nitrogen": 0.3}, "what": "one periodic stack of amorphous Nb₀.₈Ti₀.₂O₁.₄₆N₀.₆₃ and 4H-SiC(0001), with two interfaces", "formula": "Nb24Ti6C120H24N22O51Si120", "method": "Quenched from the melt with the learned potential PET-MAD, and partly relaxed in r²SCAN with the channel's inner planes held. The barriers use this stack's line-up, HSE06 edges for the channel, and dielectric-dependent PBE0 edges for the vibrating glass. The channel is two mirrored halves, whose backs are capped with hydrogen and face each other across a gap.", "check_against_measurements": {"summary": "Barriers for holes were compared with 18 photoemission values from three groups, mostly of simple oxides on GaN. A change of insulator within one group's values was 0.63 eV off, against 1.03 eV for predicting no change, but among the metal oxides alone it was hardly better than predicting no change. Barriers for electrons failed the same check (1.6 eV off, no better than no change), and oxynitrides, the interface's own dipole and the other properties are unchecked.", "properties": {"barrier for holes": {"bar": "missed, with an error in a change of 0.63 eV, where 0.5 was allowed and predicting no change gives 1.03", "least_change_taken_as_resolved": "0.65 eV"}}, "failed": {"barrier for electrons": "an error in a change of 1.63 eV, against a bar of 0.50 and 1.60 for predicting no change"}}, "known_limit": "Against 12 measured cases on GaN and SiC, ten of this method's conduction edges were within about 0.8 eV, as often high as low. MgO's was about 3 eV too low, and that of an oxide of Al and Ti 1.5 eV too high. So a change in the barrier for electrons between insulators was no better than predicting none.", "caveats": ["By our own rule, a cell is partly crystallised if its cations' strongest Bragg peak is over half a perfect crystal's. Glassy ones have 0.15 to 0.4 of it, and some lie between.", "The hybrid's gaps of these glasses can miss those of real films by about 2 eV either way. Silica's is 9.9 eV against a measured 8.9 (Afanas'ev and Stesmans, 2000), and MgO's barriers on GaN are 2.3 eV for holes and 0.1 for electrons, against a measured 1.2 and 2.8 (Supardan and colleagues, 2019)."], "quench_ps": 13.8, "partly_crystallised": false, "strongest_bragg_peak_of_the_cations": 0.344, "barriers_ev": {"electrons": -0.828, "holes": 0.994}, "r2scan_gap_at_one_k_point_ev": 1.801, "largest_force_left_ev_angstrom": 0.554, "structure_from_learned_potential": {"lattice_angstrom": [[9.228, 5.328, 0.0], [-9.228, 5.328, 0.0], [0.0, 0.0, 44.006]], "sites_fractional": [["Si", 0.0028, 0.5076, 0.6237], ["Si", 0.1717, 0.8402, 0.6231], ["Si", 0.9996, 0.0067, 0.6228], ["Si", 0.1698, 0.3353, 0.6236], ["Si", 0.3321, 0.6713, 0.6236], ["Si", 0.3356, 0.1713, 0.6218], ["Si", 0.5024, 0.5046, 0.6227], ["Si", 0.6684, 0.8394, 0.6224], ["Si", 0.5009, 0.0056, 0.6205], ["Si", 0.673, 0.3377, 0.6247], ["Si", 0.8319, 0.6713, 0.6232], ["Si", 0.8303, 0.1673, 0.6218], ["C", 0.1673, 0.6715, 0.6084], ["C", 0.3337, 0.0045, 0.6072], ["C", 0.1681, 0.17, 0.6082], ["C", 0.334, 0.5038, 0.6095], ["C", 0.4997, 0.836, 0.6087], ["C", 0.5043, 0.3378, 0.6093], ["C", 0.6668, 0.6715, 0.608], ["C", 0.8337, 0.0039, 0.6075], ["C", 0.6681, 0.1712, 0.6076], ["C", 0.8357, 0.5058, 0.6091], ["C", 0.0016, 0.8383, 0.61], ["C", 0.0012, 0.3367, 0.6099], ["Si", 0.1665, 0.6674, 0.5657], ["Si", 0.3329, 0.0005, 0.565], ["Si", 0.1667, 0.1671, 0.5655], ["Si", 0.3333, 0.5007, 0.5661], ["Si", 0.4997, 0.8333, 0.5657], ["Si", 0.5013, 0.3341, 0.566], ["Si", 0.6666, 0.6673, 0.5655], ["Si", 0.8333, 0.0006, 0.5652], ["Si", 0.667, 0.1679, 0.5653], ["Si", 0.8336, 0.5009, 0.5661], ["Si", 0.0003, 0.834, 0.5662], ["Si", 0.0003, 0.334, 0.5661], ["C", 0.1667, 0.5, 0.5513], ["C", 0.3333, 0.8333, 0.5513], ["C", 0.1667, 1.0, 0.5513], ["C", 0.3333, 0.3333, 0.5513], ["C", 0.5, 0.6667, 0.5513], ["C", 0.5, 0.1667, 0.5513], ["C", 0.6667, 0.5, 0.5513], ["C", 0.8333, 0.8333, 0.5513], ["C", 0.6667, 1.0, 0.5513], ["C", 0.8333, 0.3333, 0.5513], ["C", 0.0, 0.6667, 0.5513], ["C", 0.0, 0.1667, 0.5513], ["Si", 0.1667, 0.5, 0.5083], ["Si", 0.3333, 0.8333, 0.5083], ["Si", 0.1667, 1.0, 0.5083], ["Si", 0.3333, 0.3333, 0.5083], ["Si", 0.5, 0.6667, 0.5083], ["Si", 0.5, 0.1667, 0.5083], ["Si", 0.6667, 0.5, 0.5083], ["Si", 0.8333, 0.8333, 0.5083], ["Si", 0.6667, 1.0, 0.5083], ["Si", 0.8333, 0.3333, 0.5083], ["Si", 0.0, 0.6667, 0.5083], ["Si", 0.0, 0.1667, 0.5083], ["C", 0.1667, 0.6667, 0.494], ["C", 0.3333, 0.0, 0.494], ["C", 0.1667, 0.1667, 0.494], ["C", 0.3333, 0.5, 0.494], ["C", 0.5, 0.8333, 0.494], ["C", 0.5, 0.3333, 0.494], ["C", 0.6667, 0.6667, 0.494], ["C", 0.8333, 0.0, 0.494], ["C", 0.6667, 0.1667, 0.494], ["C", 0.8333, 0.5, 0.494], ["C", 0.0, 0.8333, 0.494], ["C", 0.0, 0.3333, 0.494], ["Si", 0.1667, 0.6667, 0.4511], ["Si", 0.3333, 0.0, 0.4511], ["Si", 0.1667, 0.1667, 0.4511], ["Si", 0.3333, 0.5, 0.4511], ["Si", 0.5, 0.8333, 0.4511], ["Si", 0.5, 0.3333, 0.4511], ["Si", 0.6667, 0.6667, 0.4511], ["Si", 0.8333, 0.0, 0.4511], ["Si", 0.6667, 0.1667, 0.4511], ["Si", 0.8333, 0.5, 0.4511], ["Si", 0.0, 0.8333, 0.4511], ["Si", 0.0, 0.3333, 0.4511], ["C", 1.0, 0.5, 0.4369], ["C", 0.1667, 0.8333, 0.4369], ["C", 0.0, 0.0, 0.4369], ["C", 0.1667, 0.3333, 0.4369], ["C", 0.3333, 0.6667, 0.4369], ["C", 0.3333, 0.1667, 0.4369], ["C", 0.5, 0.5, 0.4369], ["C", 0.6667, 0.8333, 0.4369], ["C", 0.5, 1.0, 0.4369], ["C", 0.6667, 0.3333, 0.4369], ["C", 0.8333, 0.6667, 0.4369], ["C", 0.8333, 0.1667, 0.4369], ["Si", 1.0, 0.5, 0.3939], ["Si", 0.1667, 0.8333, 0.3939], ["Si", 0.0, 0.0, 0.3939], ["Si", 0.1667, 0.3333, 0.3939], ["Si", 0.3333, 0.6667, 0.3939], ["Si", 0.3333, 0.1667, 0.3939], ["Si", 0.5, 0.5, 0.3939], ["Si", 0.6667, 0.8333, 0.3939], ["Si", 0.5, 1.0, 0.3939], ["Si", 0.6667, 0.3333, 0.3939], ["Si", 0.8333, 0.6667, 0.3939], ["Si", 0.8333, 0.1667, 0.3939], ["C", 0.1667, 0.6667, 0.3795], ["C", 0.3333, 0.0, 0.3795], ["C", 0.1667, 0.1667, 0.3795], ["C", 0.3333, 0.5, 0.3795], ["C", 0.5, 0.8333, 0.3795], ["C", 0.5, 0.3333, 0.3795], ["C", 0.6667, 0.6667, 0.3795], ["C", 0.8333, 0.0, 0.3795], ["C", 0.6667, 0.1667, 0.3795], ["C", 0.8333, 0.5, 0.3795], ["C", 0.0, 0.8333, 0.3795], ["C", 0.0, 0.3333, 0.3795], ["H", 0.1667, 0.6667, 0.3552], ["H", 0.3333, 0.0, 0.3552], ["H", 0.1667, 0.1667, 0.3552], ["H", 0.3333, 0.5, 0.3552], ["H", 0.5, 0.8333, 0.3552], ["H", 0.5, 0.3333, 0.3552], ["H", 0.6667, 0.6667, 0.3552], ["H", 0.8333, 0.0, 0.3552], ["H", 0.6667, 0.1667, 0.3552], ["H", 0.8333, 0.5, 0.3552], ["H", 0.0, 0.8333, 0.3552], ["H", 0.0, 0.3333, 0.3552], ["Si", 0.0006, 0.5001, 0.9998], ["Si", 0.163, 0.8307, 0.0018], ["Si", 0.9998, 0.0021, 0.9994], ["Si", 0.1684, 0.3376, 0.9995], ["Si", 0.3369, 0.6758, 0.9966], ["Si", 0.3342, 0.1672, 0.9984], ["Si", 0.5019, 0.5058, 0.9977], ["Si", 0.67, 0.8345, 0.0017], ["Si", 0.5006, 0.0003, 0.0004], ["Si", 0.664, 0.3312, 0.9997], ["Si", 0.833, 0.668, 0.0006], ["Si", 0.8316, 0.165, 0.0002], ["C", 0.1678, 0.6669, 0.0143], ["C", 0.3325, 0.0003, 0.0141], ["C", 0.1684, 0.1689, 0.0129], ["C", 0.3352, 0.5061, 0.0127], ["C", 0.5015, 0.8349, 0.0138], ["C", 0.4986, 0.3353, 0.0129], ["C", 0.6671, 0.6668, 0.0151], ["C", 0.8355, 0.0019, 0.0151], ["C", 0.6664, 0.1671, 0.0145], ["C", 0.8327, 0.4995, 0.0131], ["C", 0.9985, 0.8351, 0.0148], ["C", 0.9989, 0.3326, 0.0141], ["Si", 0.1674, 0.6663, 0.057], ["Si", 0.3333, 0.0004, 0.0571], ["Si", 0.1672, 0.1672, 0.0566], ["Si", 0.334, 0.5017, 0.0562], ["Si", 0.4995, 0.8328, 0.057], ["Si", 0.4994, 0.3339, 0.0565], ["Si", 0.6664, 0.6662, 0.0574], ["Si", 0.8341, 0.0005, 0.0575], ["Si", 0.6667, 0.1667, 0.0573], ["Si", 0.8331, 0.4998, 0.0568], ["Si", 0.9994, 0.8338, 0.0575], ["Si", 0.9999, 0.3332, 0.057], ["C", 0.1667, 0.5, 0.0714], ["C", 0.3333, 0.8333, 0.0714], ["C", 0.1667, 1.0, 0.0714], ["C", 0.3333, 0.3333, 0.0714], ["C", 0.5, 0.6667, 0.0714], ["C", 0.5, 0.1667, 0.0714], ["C", 0.6667, 0.5, 0.0714], ["C", 0.8333, 0.8333, 0.0714], ["C", 0.6667, 1.0, 0.0714], ["C", 0.8333, 0.3333, 0.0714], ["C", 0.0, 0.6667, 0.0714], ["C", 0.0, 0.1667, 0.0714], ["Si", 0.1667, 0.5, 0.1144], ["Si", 0.3333, 0.8333, 0.1144], ["Si", 0.1667, 1.0, 0.1144], ["Si", 0.3333, 0.3333, 0.1144], ["Si", 0.5, 0.6667, 0.1144], ["Si", 0.5, 0.1667, 0.1144], ["Si", 0.6667, 0.5, 0.1144], ["Si", 0.8333, 0.8333, 0.1144], ["Si", 0.6667, 1.0, 0.1144], ["Si", 0.8333, 0.3333, 0.1144], ["Si", 0.0, 0.6667, 0.1144], ["Si", 0.0, 0.1667, 0.1144], ["C", 0.1667, 0.6667, 0.1288], ["C", 0.3333, 0.0, 0.1288], ["C", 0.1667, 0.1667, 0.1288], ["C", 0.3333, 0.5, 0.1288], ["C", 0.5, 0.8333, 0.1288], ["C", 0.5, 0.3333, 0.1288], ["C", 0.6667, 0.6667, 0.1288], ["C", 0.8333, 0.0, 0.1288], ["C", 0.6667, 0.1667, 0.1288], ["C", 0.8333, 0.5, 0.1288], ["C", 0.0, 0.8333, 0.1288], ["C", 0.0, 0.3333, 0.1288], ["Si", 0.1667, 0.6667, 0.1717], ["Si", 0.3333, 0.0, 0.1717], ["Si", 0.1667, 0.1667, 0.1717], ["Si", 0.3333, 0.5, 0.1717], ["Si", 0.5, 0.8333, 0.1717], ["Si", 0.5, 0.3333, 0.1717], ["Si", 0.6667, 0.6667, 0.1717], ["Si", 0.8333, 0.0, 0.1717], ["Si", 0.6667, 0.1667, 0.1717], ["Si", 0.8333, 0.5, 0.1717], ["Si", 0.0, 0.8333, 0.1717], ["Si", 0.0, 0.3333, 0.1717], ["C", 1.0, 0.5, 0.1858], ["C", 0.1667, 0.8333, 0.1858], ["C", 0.0, 0.0, 0.1858], ["C", 0.1667, 0.3333, 0.1858], ["C", 0.3333, 0.6667, 0.1858], ["C", 0.3333, 0.1667, 0.1858], ["C", 0.5, 0.5, 0.1858], ["C", 0.6667, 0.8333, 0.1858], ["C", 0.5, 1.0, 0.1858], ["C", 0.6667, 0.3333, 0.1858], ["C", 0.8333, 0.6667, 0.1858], ["C", 0.8333, 0.1667, 0.1858], ["Si", 1.0, 0.5, 0.2289], ["Si", 0.1667, 0.8333, 0.2289], ["Si", 0.0, 0.0, 0.2289], ["Si", 0.1667, 0.3333, 0.2289], ["Si", 0.3333, 0.6667, 0.2289], ["Si", 0.3333, 0.1667, 0.2289], ["Si", 0.5, 0.5, 0.2289], ["Si", 0.6667, 0.8333, 0.2289], ["Si", 0.5, 1.0, 0.2289], ["Si", 0.6667, 0.3333, 0.2289], ["Si", 0.8333, 0.6667, 0.2289], ["Si", 0.8333, 0.1667, 0.2289], ["C", 0.1667, 0.6667, 0.2432], ["C", 0.3333, 0.0, 0.2432], ["C", 0.1667, 0.1667, 0.2432], ["C", 0.3333, 0.5, 0.2432], ["C", 0.5, 0.8333, 0.2432], ["C", 0.5, 0.3333, 0.2432], ["C", 0.6667, 0.6667, 0.2432], ["C", 0.8333, 0.0, 0.2432], ["C", 0.6667, 0.1667, 0.2432], ["C", 0.8333, 0.5, 0.2432], ["C", 0.0, 0.8333, 0.2432], ["C", 0.0, 0.3333, 0.2432], ["H", 0.1667, 0.6667, 0.2675], ["H", 0.3333, 0.0, 0.2675], ["H", 0.1667, 0.1667, 0.2675], ["H", 0.3333, 0.5, 0.2675], ["H", 0.5, 0.8333, 0.2675], ["H", 0.5, 0.3333, 0.2675], ["H", 0.6667, 0.6667, 0.2675], ["H", 0.8333, 0.0, 0.2675], ["H", 0.6667, 0.1667, 0.2675], ["H", 0.8333, 0.5, 0.2675], ["H", 0.0, 0.8333, 0.2675], ["H", 0.0, 0.3333, 0.2675], ["O", 0.1737, 0.5464, 0.7176], ["N", 0.9986, 0.0028, 0.9592], ["Nb", 0.6834, 0.6663, 0.9379], ["O", 0.9678, 0.1417, 0.9047], ["Nb", 0.701, 0.5664, 0.8565], ["O", 0.3356, 0.1541, 0.9606], ["N", 0.255, 0.3196, 0.727], ["O", 0.2472, 0.322, 0.8751], ["O", 0.5131, 0.5115, 0.6598], ["O", 0.6445, 0.3063, 0.9628], ["O", 0.2077, 0.0415, 0.7063], ["N", 0.8931, 0.4167, 0.7284], ["O", 0.3255, 0.8306, 0.7635], ["O", 0.8158, 0.157, 0.6597], ["O", 0.5165, 0.1292, 0.7158], ["Nb", 0.6583, 0.626, 0.6894], ["Nb", 0.4058, 0.4907, 0.7499], ["O", 0.1695, 0.3536, 0.9624], ["N", 0.9453, 0.3467, 0.7887], ["Ti", 0.0459, 0.8937, 0.7323], ["N", 0.3747, 0.5546, 0.8304], ["Ti", 0.169, 0.5073, 0.9438], ["Nb", 0.1489, 0.1982, 0.6951], ["O", 0.4991, 0.9999, 0.9633], ["N", 0.6998, 0.7262, 0.8374], ["O", 0.7041, 0.5294, 0.7172], ["O", 0.6867, 0.8389, 0.9647], ["O", 0.3153, 0.6745, 0.6606], ["O", 0.6716, 0.9739, 0.7268], ["Nb", 0.5647, 0.3047, 0.7958], ["O", 0.0178, 0.846, 0.9061], ["O", 0.847, 0.9794, 0.7789], ["Nb", 0.1765, 0.6732, 0.69], ["Nb", 0.4096, 0.8657, 0.9227], ["Nb", 0.0527, 0.3695, 0.7441], ["N", 0.589, 0.1938, 0.8347], ["N", 0.7382, 0.4472, 0.7819], ["O", 0.569, 0.8703, 0.7778], ["O", 0.0114, 0.4983, 0.9627], ["N", 0.5907, 0.0437, 0.9077], ["O", 0.3513, 0.8657, 0.708], ["O", 0.7592, 0.815, 0.7084], ["O", 0.3344, 0.1665, 0.6592], ["O", 0.0992, 0.4794, 0.8469], ["N", 0.4299, 0.3349, 0.771], ["Nb", 0.8387, 0.0092, 0.6873], ["O", 0.1339, 0.463, 0.9044], ["N", 0.848, 0.5364, 0.8419], ["O", 0.7359, 0.8512, 0.9126], ["Nb", 0.2025, 0.8457, 0.7899], ["O", 0.528, 0.4072, 0.8356], ["Nb", 0.8482, 0.0156, 0.936], ["Ti", 0.2215, 0.182, 0.7741], ["O", 0.1822, 0.3236, 0.6605], ["N", 0.0221, 0.6499, 0.7797], ["O", 0.8222, 0.1444, 0.9629], ["O", 0.4944, 0.0198, 0.6571], ["N", 0.5245, 0.5319, 0.9589], ["O", 0.1939, 0.8497, 0.6603], ["O", 0.7378, 0.0594, 0.8223], ["O", 0.9824, 0.0239, 0.7207], ["O", 0.686, 0.5845, 0.899], ["Nb", 0.5471, 0.0215, 0.8134], ["O", 0.6794, 0.853, 0.6594], ["N", 0.7075, 0.3406, 0.6629], ["N", 0.5535, 0.1223, 0.7749], ["N", 0.1563, 0.9789, 0.768], ["O", 0.8115, 0.6705, 0.6601], ["O", 0.4629, 0.8256, 0.834], ["Nb", 0.7232, 0.8443, 0.7537], ["O", 0.021, 0.2091, 0.8379], ["O", 0.336, 0.9744, 0.8176], ["N", 0.9829, 0.0236, 0.6615], ["Nb", 0.9785, 0.5168, 0.815], ["N", 0.5785, 0.2878, 0.8991], ["Ti", 0.3312, 0.3587, 0.8396], ["Nb", 0.131, 0.9424, 0.9356], ["O", 0.1386, 0.8182, 0.9647], ["O", 0.3421, 0.7385, 0.8887], ["Nb", 0.8583, 0.3475, 0.6853], ["Nb", 0.5087, 0.169, 0.9339], ["Ti", 0.9186, 0.1671, 0.8033], ["O", 0.8608, 0.2942, 0.8772], ["O", 0.8319, 0.6743, 0.963], ["Nb", 0.6594, 0.1972, 0.8767], ["O", 0.8648, 0.7622, 0.7525], ["N", 0.9766, 0.2382, 0.7074], ["O", 0.0677, 0.2152, 0.7707], ["O", 0.4986, 0.6154, 0.7169], ["Nb", 0.8628, 0.5635, 0.7498], ["Nb", 0.0465, 0.301, 0.8772], ["Nb", 0.372, 0.0367, 0.6862], ["O", 0.0499, 0.733, 0.7161], ["Nb", 0.5046, 0.976, 0.743], ["O", 0.5906, 0.6532, 0.775], ["Nb", 0.5489, 0.7172, 0.8152], ["Ti", 0.2794, 0.6534, 0.8507], ["N", 0.0149, 0.5163, 0.6635], ["O", 0.2596, 0.5065, 0.7675], ["N", 0.3301, 0.6913, 0.9566], ["O", 0.1705, 0.7092, 0.8266], ["O", 0.246, 0.1995, 0.8148], ["N", 0.3209, 0.977, 0.9174]]}, "structure_after_r2scan": {"lattice_angstrom": [[9.228, 5.328, 0.0], [-9.228, 5.328, 0.0], [0.0, 0.0, 44.006]], "sites_fractional": [["Si", 0.0011, 0.5013, 0.6236], ["Si", 0.1699, 0.8331, 0.6231], ["Si", 0.9981, 0.0005, 0.6227], ["Si", 0.1688, 0.3301, 0.6238], ["Si", 0.3309, 0.6654, 0.6233], ["Si", 0.3334, 0.1655, 0.6225], ["Si", 0.5016, 0.4992, 0.6225], ["Si", 0.6669, 0.8353, 0.6221], ["Si", 0.4995, 0.0012, 0.6208], ["Si", 0.6717, 0.3324, 0.6249], ["Si", 0.8307, 0.666, 0.6234], ["Si", 0.8298, 0.1623, 0.622], ["C", 0.1662, 0.6659, 0.6084], ["C", 0.3323, 0.9998, 0.6076], ["C", 0.1668, 0.1652, 0.6085], ["C", 0.3334, 0.499, 0.6095], ["C", 0.4983, 0.832, 0.6089], ["C", 0.5024, 0.332, 0.6097], ["C", 0.6661, 0.6675, 0.6083], ["C", 0.833, 0.9996, 0.6075], ["C", 0.6672, 0.1665, 0.608], ["C", 0.8343, 0.501, 0.6093], ["C", 0.0005, 0.8329, 0.6102], ["C", 0.0005, 0.3318, 0.61], ["Si", 0.1663, 0.6664, 0.5656], ["Si", 0.3327, 0.9999, 0.5652], ["Si", 0.1665, 0.1662, 0.5656], ["Si", 0.3331, 0.4997, 0.566], ["Si", 0.4994, 0.8326, 0.5656], ["Si", 0.5009, 0.3329, 0.5661], ["Si", 0.6665, 0.6668, 0.5656], ["Si", 0.8333, 0.0, 0.5651], ["Si", 0.6669, 0.1671, 0.5654], ["Si", 0.8333, 0.5, 0.5661], ["Si", 0.0001, 0.8331, 0.5662], ["Si", 0.0002, 0.333, 0.5661], ["C", 0.1667, 0.5, 0.5513], ["C", 0.3333, 0.8333, 0.5513], ["C", 0.1667, 1.0, 0.5513], ["C", 0.3333, 0.3333, 0.5513], ["C", 0.5, 0.6667, 0.5513], ["C", 0.5, 0.1667, 0.5513], ["C", 0.6667, 0.5, 0.5513], ["C", 0.8333, 0.8333, 0.5513], ["C", 0.6667, 1.0, 0.5513], ["C", 0.8333, 0.3333, 0.5513], ["C", 0.0, 0.6667, 0.5513], ["C", 0.0, 0.1667, 0.5513], ["Si", 0.1667, 0.5, 0.5083], ["Si", 0.3333, 0.8333, 0.5083], ["Si", 0.1667, 1.0, 0.5083], ["Si", 0.3333, 0.3333, 0.5083], ["Si", 0.5, 0.6667, 0.5083], ["Si", 0.5, 0.1667, 0.5083], ["Si", 0.6667, 0.5, 0.5083], ["Si", 0.8333, 0.8333, 0.5083], ["Si", 0.6667, 1.0, 0.5083], ["Si", 0.8333, 0.3333, 0.5083], ["Si", 0.0, 0.6667, 0.5083], ["Si", 0.0, 0.1667, 0.5083], ["C", 0.1667, 0.6667, 0.494], ["C", 0.3333, 0.0, 0.494], ["C", 0.1667, 0.1667, 0.494], ["C", 0.3333, 0.5, 0.494], ["C", 0.5, 0.8333, 0.494], ["C", 0.5, 0.3333, 0.494], ["C", 0.6667, 0.6667, 0.494], ["C", 0.8333, 0.0, 0.494], ["C", 0.6667, 0.1667, 0.494], ["C", 0.8333, 0.5, 0.494], ["C", 0.0, 0.8333, 0.494], ["C", 0.0, 0.3333, 0.494], ["Si", 0.1667, 0.6667, 0.4511], ["Si", 0.3333, 0.0, 0.4511], ["Si", 0.1667, 0.1667, 0.4511], ["Si", 0.3333, 0.5, 0.4511], ["Si", 0.5, 0.8333, 0.4511], ["Si", 0.5, 0.3333, 0.4511], ["Si", 0.6667, 0.6667, 0.4511], ["Si", 0.8333, 0.0, 0.4511], ["Si", 0.6667, 0.1667, 0.4511], ["Si", 0.8333, 0.5, 0.4511], ["Si", 0.0, 0.8333, 0.4511], ["Si", 0.0, 0.3333, 0.4511], ["C", 1.0, 0.5, 0.4369], ["C", 0.1667, 0.8333, 0.4369], ["C", 0.0, 0.0, 0.4369], ["C", 0.1667, 0.3333, 0.4369], ["C", 0.3333, 0.6667, 0.4369], ["C", 0.3333, 0.1667, 0.4369], ["C", 0.5, 0.5, 0.4369], ["C", 0.6667, 0.8333, 0.4369], ["C", 0.5, 1.0, 0.4369], ["C", 0.6667, 0.3333, 0.4369], ["C", 0.8333, 0.6667, 0.4369], ["C", 0.8333, 0.1667, 0.4369], ["Si", 1.0, 0.5, 0.3939], ["Si", 0.1667, 0.8333, 0.3939], ["Si", 0.0, 0.0, 0.3939], ["Si", 0.1667, 0.3333, 0.3939], ["Si", 0.3333, 0.6667, 0.3939], ["Si", 0.3333, 0.1667, 0.3939], ["Si", 0.5, 0.5, 0.3939], ["Si", 0.6667, 0.8333, 0.3939], ["Si", 0.5, 1.0, 0.3939], ["Si", 0.6667, 0.3333, 0.3939], ["Si", 0.8333, 0.6667, 0.3939], ["Si", 0.8333, 0.1667, 0.3939], ["C", 0.1667, 0.6667, 0.3795], ["C", 0.3333, 0.0, 0.3795], ["C", 0.1667, 0.1667, 0.3795], ["C", 0.3333, 0.5, 0.3795], ["C", 0.5, 0.8333, 0.3795], ["C", 0.5, 0.3333, 0.3795], ["C", 0.6667, 0.6667, 0.3795], ["C", 0.8333, 0.0, 0.3795], ["C", 0.6667, 0.1667, 0.3795], ["C", 0.8333, 0.5, 0.3795], ["C", 0.0, 0.8333, 0.3795], ["C", 0.0, 0.3333, 0.3795], ["H", 0.1667, 0.6667, 0.3552], ["H", 0.3333, 0.0, 0.3552], ["H", 0.1667, 0.1667, 0.3552], ["H", 0.3333, 0.5, 0.3552], ["H", 0.5, 0.8333, 0.3552], ["H", 0.5, 0.3333, 0.3552], ["H", 0.6667, 0.6667, 0.3552], ["H", 0.8333, 0.0, 0.3552], ["H", 0.6667, 0.1667, 0.3552], ["H", 0.8333, 0.5, 0.3552], ["H", 0.0, 0.8333, 0.3552], ["H", 0.0, 0.3333, 0.3552], ["Si", 0.0011, 0.4996, 0.999], ["Si", 0.1617, 0.8303, 0.0017], ["Si", 0.9992, 0.0013, 0.0004], ["Si", 0.1687, 0.338, 0.9994], ["Si", 0.3351, 0.6742, 0.997], ["Si", 0.3336, 0.1668, 0.9986], ["Si", 0.5012, 0.5053, 0.9981], ["Si", 0.6694, 0.8339, 0.0023], ["Si", 0.4996, 0.9999, 0.0002], ["Si", 0.6632, 0.33, 0.9995], ["Si", 0.8322, 0.6671, 0.0008], ["Si", 0.8312, 0.164, 0.0003], ["C", 0.1665, 0.6664, 0.014], ["C", 0.3317, 0.9996, 0.0139], ["C", 0.1684, 0.1695, 0.0129], ["C", 0.3347, 0.5054, 0.0129], ["C", 0.5006, 0.8345, 0.0138], ["C", 0.4985, 0.3348, 0.0129], ["C", 0.6666, 0.6661, 0.0154], ["C", 0.8346, 0.0015, 0.0155], ["C", 0.666, 0.1665, 0.0143], ["C", 0.8327, 0.4984, 0.0126], ["C", 0.9978, 0.834, 0.0151], ["C", 0.9989, 0.3325, 0.0136], ["Si", 0.1669, 0.6661, 0.0569], ["Si", 0.3331, 0.0001, 0.057], ["Si", 0.1673, 0.1674, 0.0567], ["Si", 0.334, 0.5016, 0.0563], ["Si", 0.4992, 0.8328, 0.057], ["Si", 0.4994, 0.3337, 0.0565], ["Si", 0.6663, 0.666, 0.0575], ["Si", 0.8339, 0.0004, 0.0577], ["Si", 0.6666, 0.1665, 0.0571], ["Si", 0.8331, 0.4994, 0.0566], ["Si", 0.9991, 0.8335, 0.0576], ["Si", 0.9998, 0.3331, 0.0568], ["C", 0.1667, 0.5, 0.0714], ["C", 0.3333, 0.8333, 0.0714], ["C", 0.1667, 1.0, 0.0714], ["C", 0.3333, 0.3333, 0.0714], ["C", 0.5, 0.6667, 0.0714], ["C", 0.5, 0.1667, 0.0714], ["C", 0.6667, 0.5, 0.0714], ["C", 0.8333, 0.8333, 0.0714], ["C", 0.6667, 1.0, 0.0714], ["C", 0.8333, 0.3333, 0.0714], ["C", 0.0, 0.6667, 0.0714], ["C", 0.0, 0.1667, 0.0714], ["Si", 0.1667, 0.5, 0.1144], ["Si", 0.3333, 0.8333, 0.1144], ["Si", 0.1667, 1.0, 0.1144], ["Si", 0.3333, 0.3333, 0.1144], ["Si", 0.5, 0.6667, 0.1144], ["Si", 0.5, 0.1667, 0.1144], ["Si", 0.6667, 0.5, 0.1144], ["Si", 0.8333, 0.8333, 0.1144], ["Si", 0.6667, 1.0, 0.1144], ["Si", 0.8333, 0.3333, 0.1144], ["Si", 0.0, 0.6667, 0.1144], ["Si", 0.0, 0.1667, 0.1144], ["C", 0.1667, 0.6667, 0.1288], ["C", 0.3333, 0.0, 0.1288], ["C", 0.1667, 0.1667, 0.1288], ["C", 0.3333, 0.5, 0.1288], ["C", 0.5, 0.8333, 0.1288], ["C", 0.5, 0.3333, 0.1288], ["C", 0.6667, 0.6667, 0.1288], ["C", 0.8333, 0.0, 0.1288], ["C", 0.6667, 0.1667, 0.1288], ["C", 0.8333, 0.5, 0.1288], ["C", 0.0, 0.8333, 0.1288], ["C", 0.0, 0.3333, 0.1288], ["Si", 0.1667, 0.6667, 0.1717], ["Si", 0.3333, 0.0, 0.1717], ["Si", 0.1667, 0.1667, 0.1717], ["Si", 0.3333, 0.5, 0.1717], ["Si", 0.5, 0.8333, 0.1717], ["Si", 0.5, 0.3333, 0.1717], ["Si", 0.6667, 0.6667, 0.1717], ["Si", 0.8333, 0.0, 0.1717], ["Si", 0.6667, 0.1667, 0.1717], ["Si", 0.8333, 0.5, 0.1717], ["Si", 0.0, 0.8333, 0.1717], ["Si", 0.0, 0.3333, 0.1717], ["C", 1.0, 0.5, 0.1858], ["C", 0.1667, 0.8333, 0.1858], ["C", 0.0, 0.0, 0.1858], ["C", 0.1667, 0.3333, 0.1858], ["C", 0.3333, 0.6667, 0.1858], ["C", 0.3333, 0.1667, 0.1858], ["C", 0.5, 0.5, 0.1858], ["C", 0.6667, 0.8333, 0.1858], ["C", 0.5, 1.0, 0.1858], ["C", 0.6667, 0.3333, 0.1858], ["C", 0.8333, 0.6667, 0.1858], ["C", 0.8333, 0.1667, 0.1858], ["Si", 1.0, 0.5, 0.2289], ["Si", 0.1667, 0.8333, 0.2289], ["Si", 0.0, 0.0, 0.2289], ["Si", 0.1667, 0.3333, 0.2289], ["Si", 0.3333, 0.6667, 0.2289], ["Si", 0.3333, 0.1667, 0.2289], ["Si", 0.5, 0.5, 0.2289], ["Si", 0.6667, 0.8333, 0.2289], ["Si", 0.5, 1.0, 0.2289], ["Si", 0.6667, 0.3333, 0.2289], ["Si", 0.8333, 0.6667, 0.2289], ["Si", 0.8333, 0.1667, 0.2289], ["C", 0.1667, 0.6667, 0.2432], ["C", 0.3333, 0.0, 0.2432], ["C", 0.1667, 0.1667, 0.2432], ["C", 0.3333, 0.5, 0.2432], ["C", 0.5, 0.8333, 0.2432], ["C", 0.5, 0.3333, 0.2432], ["C", 0.6667, 0.6667, 0.2432], ["C", 0.8333, 0.0, 0.2432], ["C", 0.6667, 0.1667, 0.2432], ["C", 0.8333, 0.5, 0.2432], ["C", 0.0, 0.8333, 0.2432], ["C", 0.0, 0.3333, 0.2432], ["H", 0.1667, 0.6667, 0.2675], ["H", 0.3333, 0.0, 0.2675], ["H", 0.1667, 0.1667, 0.2675], ["H", 0.3333, 0.5, 0.2675], ["H", 0.5, 0.8333, 0.2675], ["H", 0.5, 0.3333, 0.2675], ["H", 0.6667, 0.6667, 0.2675], ["H", 0.8333, 0.0, 0.2675], ["H", 0.6667, 0.1667, 0.2675], ["H", 0.8333, 0.5, 0.2675], ["H", 0.0, 0.8333, 0.2675], ["H", 0.0, 0.3333, 0.2675], ["O", 0.1681, 0.5233, 0.7175], ["N", 0.9962, 0.9988, 0.9607], ["Nb", 0.6807, 0.6651, 0.9381], ["O", 0.9794, 0.1339, 0.9067], ["Nb", 0.6616, 0.506, 0.8604], ["O", 0.334, 0.154, 0.9606], ["N", 0.2564, 0.2791, 0.7272], ["O", 0.2418, 0.2819, 0.8772], ["O", 0.5125, 0.4998, 0.6596], ["O", 0.6425, 0.3048, 0.9623], ["O", 0.1924, 0.0124, 0.7053], ["N", 0.8842, 0.3907, 0.7297], ["O", 0.3266, 0.7949, 0.7639], ["O", 0.8196, 0.1512, 0.6602], ["O", 0.4975, 0.1024, 0.7178], ["Nb", 0.6557, 0.6016, 0.69], ["Nb", 0.4052, 0.4573, 0.7486], ["O", 0.1754, 0.3594, 0.9622], ["N", 0.9469, 0.3279, 0.7899], ["Ti", 0.038, 0.8651, 0.7311], ["N", 0.3375, 0.5121, 0.8333], ["Ti", 0.1747, 0.5087, 0.9423], ["Nb", 0.146, 0.1804, 0.6937], ["O", 0.4992, 0.0008, 0.9629], ["N", 0.6628, 0.6637, 0.8385], ["O", 0.6945, 0.5006, 0.7185], ["O", 0.6869, 0.8377, 0.9653], ["O", 0.3129, 0.6612, 0.6605], ["O", 0.6678, 0.9527, 0.7312], ["Nb", 0.5554, 0.2702, 0.798], ["O", 0.0116, 0.8504, 0.9075], ["O", 0.8502, 0.951, 0.7824], ["Nb", 0.1743, 0.6533, 0.6901], ["Nb", 0.4086, 0.8661, 0.923], ["Nb", 0.0489, 0.3453, 0.7443], ["N", 0.5771, 0.1569, 0.8362], ["N", 0.7354, 0.4149, 0.7846], ["O", 0.5701, 0.8386, 0.7823], ["O", 0.0174, 0.4978, 0.9617], ["N", 0.5883, 0.0524, 0.9085], ["O", 0.3416, 0.8431, 0.708], ["O", 0.7402, 0.7881, 0.7088], ["O", 0.3254, 0.1529, 0.6602], ["O", 0.0677, 0.4554, 0.8491], ["N", 0.4266, 0.2982, 0.7719], ["Nb", 0.8336, 0.9878, 0.6875], ["O", 0.1661, 0.4675, 0.9003], ["N", 0.8092, 0.4766, 0.8459], ["O", 0.7297, 0.85, 0.9129], ["Nb", 0.2002, 0.814, 0.7896], ["O", 0.4908, 0.3557, 0.8357], ["Nb", 0.8481, 0.011, 0.937], ["Ti", 0.2159, 0.148, 0.772], ["O", 0.1801, 0.3142, 0.6609], ["N", 0.0092, 0.6255, 0.7808], ["O", 0.8225, 0.1416, 0.963], ["O", 0.4933, 0.0131, 0.6577], ["N", 0.5235, 0.5326, 0.9593], ["O", 0.1911, 0.8351, 0.6604], ["O", 0.7475, 0.0495, 0.8231], ["O", 0.967, 0.9924, 0.7211], ["O", 0.6862, 0.5791, 0.9004], ["Nb", 0.5473, 0.985, 0.8154], ["O", 0.6778, 0.8509, 0.6593], ["N", 0.7059, 0.3327, 0.6635], ["N", 0.5488, 0.0893, 0.7768], ["N", 0.1553, 0.9453, 0.7662], ["O", 0.8112, 0.6621, 0.6606], ["O", 0.4555, 0.7897, 0.8358], ["Nb", 0.7236, 0.822, 0.757], ["O", 0.0485, 0.2146, 0.8377], ["O", 0.3318, 0.9376, 0.8175], ["N", 0.98, 0.0086, 0.662], ["Nb", 0.9535, 0.4871, 0.8157], ["N", 0.5772, 0.2929, 0.8977], ["Ti", 0.2916, 0.3099, 0.839], ["Nb", 0.13, 0.946, 0.9361], ["O", 0.1353, 0.8182, 0.9647], ["O", 0.3341, 0.7397, 0.8895], ["Nb", 0.8543, 0.3337, 0.685], ["Nb", 0.5062, 0.1716, 0.9334], ["Ti", 0.9286, 0.1523, 0.8041], ["O", 0.8627, 0.2694, 0.8818], ["O", 0.8283, 0.6719, 0.9632], ["Nb", 0.6626, 0.1995, 0.8769], ["O", 0.8546, 0.7351, 0.753], ["N", 0.9756, 0.2161, 0.7083], ["O", 0.0613, 0.1902, 0.7698], ["O", 0.483, 0.5743, 0.7149], ["Nb", 0.8484, 0.5318, 0.7512], ["Nb", 0.0517, 0.2902, 0.8789], ["Nb", 0.3606, 0.0147, 0.6861], ["O", 0.0413, 0.7047, 0.7156], ["Nb", 0.4974, 0.9532, 0.7439], ["O", 0.5762, 0.6168, 0.7748], ["Nb", 0.518, 0.6636, 0.8162], ["Ti", 0.2538, 0.6204, 0.8542], ["N", 0.0107, 0.5009, 0.6634], ["O", 0.2584, 0.4735, 0.7663], ["N", 0.3264, 0.6871, 0.9567], ["O", 0.1533, 0.6769, 0.827], ["O", 0.2245, 0.1509, 0.8123], ["N", 0.3194, 0.977, 0.918]]}, "definitions": "The barrier for holes is the channel's valence edge less the insulator's, and that for electrons is the insulator's conduction edge less the channel's. By our own rule, the glass's valence edge passes over one filled level for every 20 anions, which in oxides usually puts it 0.2 to 0.7 eV under the highest, and with nitrogen can put it further. Its conduction edge passes over up to as many empty levels that are spread over fewer than ten atoms.", "run_times": ["r²SCAN and HSE06 on the channel's crystal (8 atoms): 8 s on 16 vCPUs (Intel Xeon).", "melt, quench and vibrations of the glass with PET-MAD, 6 runs (108 atoms): 1,776 to 2,561 s each on 4 vCPUs (AMD EPYC).", "r²SCAN relaxation of the glass in the DFT code, 6 runs (108 atoms): 323 to 828 s each on 16 vCPUs (AMD EPYC, Intel Xeon).", "levels of the glass in the DFT code, once with HSE06 and twice with dielectric-dependent PBE0, 6 runs (108 atoms): 429 to 941 s each on 16 vCPUs (AMD EPYC, Intel Xeon).", "melt and quench of the insulator on the channel with PET-MAD, 10 runs (271 atoms): 695 to 1,587 s each on 16 vCPUs (AMD EPYC, Intel Xeon).", "r²SCAN relaxation of the stack in the DFT code, 10 runs (367 atoms): 182 to 690 s each on 16 vCPUs (AMD EPYC, Intel Xeon)."]}